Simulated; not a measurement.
{"formula": "Ag2Al2Se3S", "space_group": "C2", "property": "thermal expansion", "method": {"name": "the quasi-harmonic approximation to first order (Grüneisen's relation), by finite displacements in r²SCAN", "program": "The DFT code for the forces and stresses, with our own scripts for the phonons and their sums", "known_error": "In our test of r²SCAN on 31 insulators without moments, mostly simple and all bonded in three dimensions, the mean coefficient near 300 K was typically 9% from the measured one, and nine in ten were within 20%, while the seven whose axes were compared, all uniaxial, were typically 1 × 10⁻⁶/K off along an axis and 4 at worst, which a crystal that expands more may exceed."}, "notes": ["The phonons are frozen waves at 8 special wavevectors, in supercells of up to 32 atoms, with the crystal pulled and pushed by up to 0.8%.", "The modes and the stiffness are kept as at 0 K, so above 300 K a real crystal's coefficient usually rises further than these do.", "The full quasi-harmonic approximation, which lets the crystal soften as it swells and here, as a simplification, takes each frequency as a straight line in the strain, tends to overshoot in insulators.", "The listed modes are at the volume of 0 K, and their Grüneisen parameters are for pressure from all sides. A single mode's is less sure than a group's, above all at a low frequency.", "Left out are defects, melting and other changes of phase, and any anharmonicity beyond the modes' shift with strain.", "A mean coefficient is over the directions, and at one temperature unless a range is named. The bulk moduli are Reuss's bound. Those at 0 and 300 K are the static lattice's at those temperatures' volumes, so they have only the softening that comes from swelling. The modes are grouped by frequency, and their Grüneisen parameters are weighted by heat capacity. Those, the thermal pressures and any compliances are at the volume of 0 K with zero-point motion, and the mean coefficient is the thermal pressure over three times the modulus there.", "Wavevectors q are in the reciprocal axes of the conventional cell.", "The remaining notes are on the crystal's structure and ground state.", "r²SCAN puts Cu's and Ag's filled d levels too high, so such a compound's gap is typically 0.6 to 1.1 eV too narrow, and can close."], "caution": "Some of these results are doubtful; see the notes after them.", "values": {"mean_linear_expansion_at_300_K_1e-6_per_K": 6.3, "expansion_by_axis_at_300_K_1e-6_per_K": {"a": -2.0, "b": 16.0, "c": 9.6}, "principal_expansions_at_300_K_1e-6_per_K": [-6.8, 9.7, 16.0], "mean_linear_expansion_by_temperature_1e-6_per_K": {"100 K": 2.6, "200 K": 5.3, "300 K": 6.3, "400 K": 6.7, "500 K": 6.9, "700 K": 7.1, "1000 K": 7.2, "1300 K": null}, "mean_linear_expansion_from_300_to_1000_K_1e-6_per_K": 7.0, "fully_quasi_harmonic_expansion_at_300_K_1e-6_per_K": 6.5, "mean_gruneisen_parameter_at_300_K": 0.66, "mean_frequency_by_third_of_the_modes_cm-1": {"lowest": 56, "middle": 153, "highest": 342}, "gruneisen_parameter_by_third_of_the_modes": {"lowest": -0.4, "middle": 1.3, "highest": 1.2}, "part_of_mean_expansion_by_third_of_the_modes_1e-6_per_K": {"lowest": -1.2, "middle": 4.2, "highest": 3.3}, "thermal_pressure_at_300_K_MPa_per_K": 1.1, "zero_point_swelling_percent_of_volume": 0.45, "volume_at_300_K_Å3_per_atom": 23.86, "density_at_300_K_g_per_cm3": 4.69, "static_bulk_modulus_GPa": 56, "bulk_modulus_at_0_K_GPa": 56, "bulk_modulus_at_300_K_GPa": 56, "heat_capacity_at_constant_pressure_at_300_K_J_per_K_mol_atoms": 22.9, "specific_heat_at_300_K_J_per_g_K": 0.341, "calculated_wavevectors": [{"at": "q = (1/4, 1/4, 0)", "percent_of_zone": 12.5, "modes_as_cm-1_and_gruneisen_parameter": [[24, -2.9], [29, -2.8], [34, -1.0], [44, -0.5], [54, 0.8], [58, 1.2], [79, 0.6], [93, 0.9], [100, 1.2], [137, 0.6], [141, 1.5], [145, 1.9], [157, 1.4], [161, 1.0], [171, 0.94], [216, 1.2], [233, 1.41], [244, 1.1], [336, 1.41], [353, 1.3], [363, 1.15], [367, 1.08], [412, 1.08], [427, 1.12]]}, {"at": "q = (3/4, 1/4, 0)", "percent_of_zone": 12.5, "modes_as_cm-1_and_gruneisen_parameter": [[31, -2.5], [39, -1.4], [40, -0.2], [51, 0.2], [53, -0.4], [55, 1.0], [88, 0.1], [103, 0.1], [121, 1.0], [131, 0.9], [139, 1.6], [142, 1.8], [151, 1.7], [156, 1.4], [168, 1.1], [209, 1.23], [228, 0.98], [245, 1.64], [336, 1.44], [353, 1.29], [363, 1.09], [377, 1.02], [414, 0.95], [431, 1.2]]}, {"at": "q = (1/4, 1/4, −1/4)", "percent_of_zone": 12.5, "modes_as_cm-1_and_gruneisen_parameter": [[28, -4.8], [32, -0.4], [36, -0.8], [41, 0.0], [58, 0.9], [66, 0.5], [82, 0.3], [96, 1.1], [101, 1.2], [136, 1.0], [138, 1.4], [142, 1.3], [153, 1.8], [164, 1.1], [172, 0.99], [217, 1.19], [230, 1.23], [248, 1.18], [336, 1.41], [350, 1.36], [360, 1.1], [371, 1.13], [406, 0.98], [433, 1.17]]}, {"at": "q = (1/4, 1/4, 1/4)", "percent_of_zone": 12.5, "modes_as_cm-1_and_gruneisen_parameter": [[30, -2.1], [34, -1.2], [38, -1.1], [45, -1.0], [56, 0.8], [58, 0.5], [90, 1.0], [98, 0.6], [112, 0.5], [129, 0.6], [138, 1.3], [143, 1.9], [151, 1.7], [159, 1.5], [173, 1.07], [214, 1.19], [234, 1.27], [243, 1.19], [339, 1.42], [355, 1.22], [360, 1.15], [379, 1.07], [408, 0.95], [424, 1.27]]}, {"at": "q = (3/4, 1/4, 1/4)", "percent_of_zone": 12.5, "modes_as_cm-1_and_gruneisen_parameter": [[33, -2.0], [36, -1.2], [45, -0.8], [49, 0.3], [54, 0.2], [57, 0.8], [90, -0.3], [98, 0.0], [126, 0.7], [132, 1.6], [137, 1.3], [143, 2.0], [150, 1.4], [157, 1.4], [169, 1.3], [210, 1.18], [225, 0.91], [247, 1.62], [337, 1.44], [350, 1.31], [364, 1.07], [381, 1.02], [409, 0.93], [431, 1.22]]}, {"at": "q = (3/4, 1/4, −1/4)", "percent_of_zone": 12.5, "modes_as_cm-1_and_gruneisen_parameter": [[31, -1.9], [33, -2.0], [37, -0.7], [45, 0.1], [56, -0.2], [59, 0.8], [82, 0.1], [98, 0.5], [122, 1.2], [133, 1.3], [141, 1.8], [143, 1.4], [153, 1.5], [158, 1.2], [171, 1.07], [212, 1.15], [223, 0.98], [250, 1.52], [336, 1.4], [346, 1.44], [360, 1.08], [376, 1.02], [407, 0.94], [437, 1.16]]}, {"at": "q = (1/4, 1/4, −1/2)", "percent_of_zone": 12.5, "modes_as_cm-1_and_gruneisen_parameter": [[33, -2.4], [38, -0.9], [41, -0.7], [48, -0.3], [54, 1.1], [60, 0.6], [92, -0.2], [98, 0.6], [114, 0.5], [128, 0.9], [136, 2.0], [143, 1.5], [147, 1.7], [160, 1.5], [175, 1.17], [214, 1.18], [232, 1.11], [246, 1.25], [339, 1.42], [352, 1.25], [360, 1.14], [380, 1.1], [402, 0.95], [429, 1.23]]}, {"at": "q = (3/4, 1/4, −1/2)", "percent_of_zone": 12.5, "modes_as_cm-1_and_gruneisen_parameter": [[34, -2.9], [36, -0.8], [40, -0.7], [52, 0.6], [55, 0.8], [58, 0.0], [85, -0.3], [98, 0.4], [123, 1.1], [132, 1.2], [137, 1.8], [142, 2.1], [152, 1.1], [160, 1.2], [172, 1.27], [213, 1.03], [222, 0.93], [251, 1.52], [337, 1.39], [345, 1.45], [362, 1.07], [378, 1.03], [405, 0.91], [435, 1.2]]}]}, "structure": {"cell": {"a": 12.223, "b": 5.982, "c": 5.883, "beta": 118.28}, "sites": [["Ag", "4c", 0.1158, 0, 0.8415], ["Al", "4c", 0.1233, 0.489, 0.3775], ["Se", "2a", 0, 0.7069, 0], ["Se", "4c", 0.2539, 0.7348, 0.7204], ["S", "2b", 0, 0.296, 0.5]], "relaxed_in": "r²SCAN", "starting_structure": "a calculated one from the Open Quantum Materials Database"}, "ground_state": {"method": "r²SCAN", "program": "dft", "energy_above_hull_meV_per_atom": 3, "magnetic_order": "none"}, "notes_on_the_results": {"notes": ["As a check, a set that samples the zone more coarsely (3 special wavevectors, in supercells of up to 32 atoms) gives a mean coefficient of 6.3 × 10⁻⁶/K and a mean Grüneisen parameter of 0.67, both at 300 K. In one direction the two sets' coefficients differ by up to 0.8 × 10⁻⁶/K. Both sets were chosen by the learned potentials PET-OMAD and PET-OMat, which give −1.1 and 10.2 × 10⁻⁶/K for the mean coefficient at 300 K, on structures that the potentials relaxed and DFT didn't.", "By 1300 K its length in one direction has changed by over 1.7%, beyond which this first-order theory isn't trusted. At face value, and if the crystal stays solid, its mean coefficient is 7.2 × 10⁻⁶/K at 1300 K, which isn't counted as a result.", "In the coarser set of wavevectors, the Grüneisen parameters of the groups of modes differ by up to 0.02, and their mean frequencies by up to 1%.", "Modes with a negative Grüneisen parameter, which stiffen as the crystal swells, take 2.2 × 10⁻⁶/K from the mean coefficient, which is 26% of what the rest adds. In the coarser set that share is 27%. They lie at 34 cm⁻¹ on average, with 68% of their kinetic energy on Ag.", "In so low a symmetry the expansion's principal directions needn't be the cell's axes. That of the lowest coefficient lies at 33° to a, 90° to b and 85° to c, and that of the highest at 90° to a, 0° to b and 90° to c. At the rate that holds at 300 K, β changes by +0.50° for each 1000 K.", "In DFT the crystal has no imaginary mode at the wavevectors that were calculated for these numbers, near the volume that zero-point motion gives it. It is stable throughout the zone in the learned potentials PET-OMAD and PET-OMat, on structures that the potentials relaxed and DFT didn't.", "A separate calculation of its harmonic spectrum, by frozen waves, found no imaginary mode at its own wavevectors."]}, "run_times": {"this_property": ["The learned potential PET-OMAD, relaxation, and quasi-harmonic phonons in supercells (8-atom unit cell): 1.7 min on 4 vCPUs (AMD EPYC).", "The learned potential PET-MAD, relaxation, and quasi-harmonic phonons in supercells (8-atom unit cell): 2.2 min on 4 vCPUs (AMD EPYC).", "The learned potential PET-OMat, relaxation, and quasi-harmonic phonons in supercells (8-atom unit cell): 1.8 min on 4 vCPUs (AMD EPYC).", "r²SCAN single point, 52 runs (8 atoms, 135 k-points): 12 to 40 s each on 4 vCPUs (Intel Xeon), summing to 24 min.", "r²SCAN single point, 1920 runs (32 atoms): from 18 s (30 k-points) to 1.9 min (40 k-points) on 16 vCPUs, summing to 30 h.", "Together these used 484 vCPU-hours."]}}